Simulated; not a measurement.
{"material": "amorphous Ga₃₈Sn₃₃In₂₉ oxide", "nominal_atomic_percent": {"Ga": 14.26, "In": 10.88, "O": 62.48, "Sn": 12.38}, "how_its_cells_were_made": "The learned potential PET-MAD-S 1.6 cooled 6 melts of about 101 atoms (starting temperature 3300 to 3800 K) at 74 to 84 K/ps, with its pressure corrected to DFT's, to 45% of their starting temperature, and then to 300 K in a few ps. VASP, in r²SCAN+rVV10 without spin, then relaxed each glass's atoms and volume at 0 K. Springs kept the hot anions from pairing. So fast a quench leaves more disorder than a real glass has, and the composition may really crystallise or unmix.", "cell": "Number 3 of 6. One cell's values scatter about the glass's.", "atoms_in_the_cell": {"Ga": 13, "In": 11, "O": 62, "Sn": 13}, "structure": {"method": "A learned potential's quench, last relaxed in r²SCAN+rVV10 by our DFT code.", "cubic_cell_side_angstrom": 10.78, "positions_angstrom": {"Ga": [[6.38, 1.6, 5.69], [7.32, 2.93, 3.04], [0.46, 0.8, 10.41], [7.35, 9.86, 7.22], [1.54, 8.43, 10.22], [10.0, 4.77, 7.86], [9.01, 8.41, 9.15], [3.71, 6.48, 10.31], [9.28, 9.27, 4.92], [7.76, 0.46, 10.54], [7.52, 6.48, 3.8], [5.94, 8.71, 9.69], [9.24, 0.9, 2.51]], "In": [[4.32, 10.53, 7.58], [1.58, 2.39, 7.89], [4.15, 0.14, 0.56], [4.21, 4.34, 3.0], [1.05, 10.08, 2.43], [4.8, 7.79, 2.7], [4.56, 3.78, 7.4], [0.71, 3.53, 2.99], [9.24, 3.23, 0.0], [9.99, 6.14, 0.47], [5.99, 10.19, 3.9]], "O": [[7.54, 9.8, 5.37], [9.38, 5.01, 6.11], [6.27, 0.6, 7.3], [0.94, 7.16, 0.74], [2.38, 5.32, 9.72], [9.45, 8.32, 0.19], [5.66, 3.08, 2.3], [5.89, 8.66, 7.67], [10.32, 2.97, 7.63], [1.18, 2.06, 5.82], [9.71, 9.85, 3.14], [0.9, 0.45, 8.59], [9.06, 9.2, 7.47], [7.82, 4.48, 3.91], [1.78, 10.09, 0.33], [5.99, 5.99, 2.63], [6.98, 8.34, 3.26], [7.96, 10.57, 1.47], [6.46, 8.13, 0.66], [7.89, 6.99, 8.83], [0.63, 5.57, 3.71], [4.39, 5.96, 7.33], [2.47, 4.18, 7.24], [4.76, 9.92, 2.2], [8.32, 6.49, 1.72], [10.07, 0.11, 5.92], [3.49, 1.67, 7.11], [10.03, 2.22, 3.8], [8.33, 2.3, 1.66], [2.46, 9.74, 6.79], [1.65, 8.26, 3.23], [4.77, 0.66, 5.09], [10.4, 4.27, 1.36], [9.66, 4.91, 9.61], [4.5, 8.65, 4.62], [7.18, 1.29, 3.95], [5.45, 6.77, 9.67], [7.21, 4.23, 0.04], [3.65, 2.12, 0.88], [4.3, 3.19, 9.4], [6.68, 4.6, 7.76], [6.1, 1.21, 10.62], [2.1, 6.92, 5.79], [8.04, 2.48, 6.18], [2.74, 2.96, 3.76], [4.64, 4.95, 0.61], [2.26, 4.49, 1.72], [2.79, 7.68, 9.06], [3.45, 7.43, 1.09], [6.79, 6.32, 5.62], [0.21, 8.6, 5.63], [0.37, 6.17, 7.45], [0.14, 0.97, 1.53], [9.35, 1.27, 10.04], [5.59, 3.33, 5.57], [1.17, 2.54, 10.05], [3.52, 6.18, 3.53], [0.2, 8.6, 8.95], [4.48, 9.88, 9.6], [2.16, 10.63, 4.13], [9.15, 7.34, 4.42], [7.52, 9.77, 9.44]], "Sn": [[2.93, 1.47, 5.06], [8.2, 8.63, 1.7], [5.55, 3.05, 0.24], [10.77, 6.52, 5.4], [1.97, 6.48, 2.34], [2.4, 6.15, 7.66], [2.68, 3.63, 10.7], [2.56, 8.74, 5.02], [6.28, 6.61, 7.63], [0.34, 9.8, 7.31], [7.41, 4.39, 5.89], [9.96, 2.07, 5.82], [6.53, 6.03, 0.64]]}}, "density": {"method": "The volume that VASP's r²SCAN+rVV10 gave after the learned potential's quench.", "known_error": "It was 4% from the measured density (root mean square) in 45 oxide glasses and dense films.", "g_per_cm3": 6.24}, "thermal_conductivity": {"method": "Calculated by the harmonic theory of Allen and Feldman, in r²SCAN+rVV10 without spin, by our plane-wave PAW DFT code. That relaxed the cell's atoms again at its volume, to 0.003 eV/Å, and found its force constants by perturbation theory, at 500 eV and Γ. They were interpolated to 4×4×4 wavevectors, with the long-ranged forces of the Born charges. A mode's diffusivity sums its couplings to the others by the heat flux, and we gave that sum's delta function a Gaussian's standard deviation of 1.1 meV, which is four spacings of the lower half of the modes. The modes have Bose–Einstein statistics, and the structure is frozen at every temperature. Anharmonicity, the long free paths of sound waves, any electrons' heat and a film's interfaces are left out.", "known_error": "It usually reads low, and it failed its check on films. For about 55 bulk oxide glasses at room temperature, it gave a median 0.8 of the measured value, and 0.65 to 1.1 for eight in ten. About a quarter of those were measured as diffusivities, which we multiplied by our own heat capacities. For 19 oxide and nitride films the median was 0.8 too, but that range was 0.5 to 1.6, and it predicted the changes between one laboratory's films no better than assuming none. In–Zn and In–Ga–Zn oxides read 0.45 to 0.75, and no oxide of Hf or Zr could be checked. Other temperatures are nearly unchecked, and the cold values can be much lower still, as Si₃N₄'s was at 100 K.", "at_300_k_w_per_m_k": 0.815, "along_x_y_and_z_at_300_k_w_per_m_k": [0.784, 0.849, 0.812], "by_temperature_w_per_m_k": {"100 K": 0.436, "150 K": 0.584, "200 K": 0.689, "250 K": 0.763, "300 K": 0.815, "400 K": 0.88, "500 K": 0.915, "600 K": 0.936}}, "dielectric_response": {"method": "Perturbation theory in r²SCAN+rVV10 by our DFT code, on a shifted 2×2×2 mesh, with the ions' part from the harmonic modes at Γ. One soft mode can dominate that part in a cell.", "known_error": "These weren't themselves checked against measurements. In 356 oxide cells both constants were a median 2% above those of a method in VASP, whose static constant erred by about 25% against measured oxides. That one was 1.6 to 1.8 times too high for five of nine films with much La or Zr, and only 0.4 to 0.6 of the four highest measured constants, those of Nb₂O₅, SrTa₂O₆, LaLuO₃ and a bismuth borate.", "electronic_dielectric_constant": 4.13, "static_dielectric_constant": 14.0, "mean_born_charges_e": {"Ga": 3.07, "In": 3.3, "O": -2.07, "Sn": 3.99}}, "run_times": ["r²SCAN+rVV10 relaxation, perturbation theory with a field and Allen–Feldman sums in our DFT code (99 atoms): 594 s on 16 vCPUs (AMD EPYC)."]}